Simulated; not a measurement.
{"formula": "Ag2GeTe2Se", "space_group": "Cmc2_1", "property": "band gap", "method": {"name": "HSE06, without phonons or spin–orbit coupling, but for the values that name the coupling", "program": "dft", "known_error": "In our tests on 80 compounds of Cu or Ag, HSE06 missed the measured gap by 0.35 eV on average, and was usually too narrow."}, "notes": ["HSE06's band edges were sought on its k-mesh, at points where the ground state's bands lie at or near their edges, and where its own levels pointed to a narrower gap. So a place that symmetry doesn't fix is usually taken from those bands, and is only rough.", "The change that spin–orbit coupling makes to the gap is from HSE06 made self-consistent with it.", "Coordinates of k are in the reciprocal axes of the conventional cell.", "The remaining notes are on the crystal's structure and ground state.", "The ground state's two gaps alone don't show whether spin–orbit coupling has inverted the bands."], "structure": {"cell": {"a": 13.163, "b": 7.478, "c": 7.023}, "sites": [["Ag", "8b", 0.1513, 0.165, 0], ["Ge", "4a", 0, 0.3503, 0.4902], ["Te", "8b", 0.1616, 0.1884, 0.3897], ["Se", "4a", 0, 0.3504, 0.851]], "relaxed_in": "r²SCAN+rVV10", "starting_structure": "a calculated one from the Alexandria database"}, "values": {"band_gap_eV": 0.59, "gap_type": "indirect", "valence_top_at": "near k = (1, 0.22, 0)", "conduction_bottom_at": "Γ", "least_direct_gap_eV": 0.72, "least_direct_gap_at": "Γ", "band_gap_with_spin_orbit_eV": 0.53, "gap_type_with_spin_orbit": "indirect, but nearly direct", "least_direct_gap_with_spin_orbit_eV": 0.55}, "ground_state": {"method": "r²SCAN+rVV10", "program": "dft", "energy_above_hull_meV_per_atom": 44, "band_gap_eV": 0.18, "band_gap_with_spin_orbit_eV": 0.16, "magnetic_order": "none"}, "run_times": {"this_property": ["HSE06 single point with band energies, 4 runs (12 atoms): from 40 s (3×3×3 k-mesh, bands at 5 k-points) to 2.2 min (48 k-points, bands at 4 k-points) on 16 vCPUs, summing to 4.8 min.", "HSE06 single point, 2 runs (12 atoms): 43 s (3×3×3 k-mesh) and 3.0 min (48 k-points) on 16 vCPUs (AMD EPYC).", "HSE06+SOC single point with band energies, 4 runs (12 atoms, 3×3×3 k-mesh): from 4.3 min (bands at 3 k-points) to 14 min (bands at 10 k-points) on 16 vCPUs (AMD EPYC), summing to 40 min.", "Together these used 13 vCPU-hours."]}}